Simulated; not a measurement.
{"material": "amorphous As₇Se₆₀S₃₃", "nominal_atomic_percent": {"As": 7.0, "S": 33.0, "Se": 60.0}, "how_its_cells_were_made": "A learned potential (a NEP) cooled 6 melts of about 100 atoms (starting temperature 1200 K) at 0.7 K/ps, under 0.3 GPa, and another, PET-MAD, annealed them. VASP, in r²SCAN+rVV10 without spin, then relaxed each glass's atoms and volume at 0 K. The melts were cooled under a load, which was chosen to bring six trial glasses near their measured densities. So fast a quench leaves more disorder than a real glass has, and the composition may really crystallise or unmix.", "cell": "Number 4 of 6. One cell's values scatter about the glass's.", "atoms_in_the_cell": {"As": 8, "S": 33, "Se": 60}, "structure": {"method": "A learned potential's quench, last relaxed in r²SCAN+rVV10 by our DFT code.", "cubic_cell_side_angstrom": 14.642, "positions_angstrom": {"As": [[13.03, 2.13, 6.13], [14.21, 9.75, 12.63], [8.34, 13.63, 1.45], [4.69, 10.21, 5.27], [14.39, 9.37, 8.24], [8.39, 1.76, 6.52], [2.2, 0.18, 5.16], [8.36, 14.13, 9.27]], "S": [[13.93, 7.8, 2.26], [7.8, 7.72, 14.1], [0.83, 6.47, 6.75], [9.63, 9.73, 4.73], [14.39, 7.62, 11.83], [3.66, 2.89, 8.66], [6.77, 1.61, 14.07], [8.57, 0.36, 4.73], [12.12, 1.69, 0.29], [12.15, 9.23, 13.53], [6.79, 3.98, 2.26], [8.81, 12.47, 14.21], [8.62, 9.1, 8.72], [6.47, 10.4, 1.39], [11.73, 13.45, 6.15], [1.72, 8.59, 9.07], [1.55, 11.63, 0.01], [3.39, 13.04, 9.34], [9.77, 0.89, 8.08], [12.18, 12.27, 4.49], [12.68, 9.49, 9.83], [3.24, 5.01, 5.62], [4.15, 6.33, 4.34], [2.68, 9.26, 5.61], [0.23, 0.62, 8.76], [0.8, 10.92, 3.33], [0.08, 14.41, 4.33], [14.63, 6.16, 3.26], [4.65, 10.94, 0.65], [5.51, 7.59, 7.33], [10.25, 6.86, 3.09], [8.94, 8.45, 3.3], [0.43, 3.29, 0.93]], "Se": [[10.53, 1.08, 4.03], [3.02, 1.88, 3.68], [10.2, 11.69, 3.74], [12.33, 4.43, 5.72], [5.58, 4.02, 7.95], [10.11, 3.09, 2.9], [13.3, 3.57, 14.43], [13.87, 1.74, 3.87], [12.72, 12.58, 7.89], [4.78, 4.12, 1.39], [1.77, 1.89, 14.21], [11.85, 10.65, 0.53], [13.67, 9.57, 3.6], [1.82, 3.76, 4.45], [4.32, 6.89, 13.55], [4.85, 14.4, 10.25], [12.87, 4.77, 3.45], [13.52, 7.39, 7.21], [10.12, 7.54, 8.35], [5.1, 11.97, 13.34], [10.88, 6.86, 0.97], [1.66, 6.39, 8.78], [3.92, 1.95, 10.57], [7.06, 11.99, 2.79], [0.55, 6.34, 13.45], [2.4, 11.86, 10.95], [11.6, 3.34, 9.77], [10.07, 2.33, 0.65], [4.17, 6.4, 1.2], [2.6, 5.58, 12.61], [0.58, 2.18, 7.19], [6.21, 5.12, 11.38], [4.2, 10.55, 11.69], [0.33, 13.26, 7.84], [6.42, 3.8, 4.45], [1.14, 9.49, 14.43], [9.48, 10.97, 7.89], [9.02, 5.92, 14.52], [8.25, 8.26, 12.03], [5.6, 9.76, 7.5], [9.82, 12.27, 9.83], [10.13, 3.24, 11.59], [7.18, 13.2, 7.43], [11.01, 12.65, 14.24], [0.35, 12.37, 1.73], [3.4, 13.22, 3.8], [0.41, 1.41, 12.47], [7.12, 3.76, 9.64], [6.42, 7.36, 10.8], [7.45, 0.82, 12.12], [7.14, 7.46, 5.72], [6.22, 14.56, 0.75], [6.31, 0.76, 7.25], [13.39, 4.49, 10.79], [0.63, 3.11, 10.79], [9.79, 0.96, 12.22], [4.48, 12.54, 5.81], [11.58, 7.62, 10.19], [2.76, 7.98, 3.82], [7.89, 5.28, 5.61]]}}, "density": {"method": "The volume that VASP's r²SCAN+rVV10 gave after the learned potential's quench.", "known_error": "It was about 4% under the measured density in 32 chalcogenide glasses and films.", "g_per_cm3": 3.38}, "thermal_conductivity": {"method": "Calculated by the harmonic theory of Allen and Feldman, in r²SCAN+rVV10 without spin, by our plane-wave PAW DFT code. That relaxed the cell's atoms again at its volume, to 0.003 eV/Å, and found its force constants by perturbation theory, at 300 eV and Γ. They were interpolated to 4×4×4 wavevectors, with the long-ranged forces of the Born charges. A mode's diffusivity sums its couplings to the others by the heat flux, and we gave that sum's delta function a Gaussian's standard deviation of 0.43 meV, which is four spacings of the lower half of the modes. The modes have Bose–Einstein statistics, and the structure is frozen at every temperature. Anharmonicity, the long free paths of sound waves, any electrons' heat and a film's interfaces are left out.", "known_error": "It usually reads low, and it failed its check on changes. For about 35 chalcogenide glasses and films at room temperature, it gave a median of about 0.75 of the measured value, and 0.6 to 1.15 for eight in ten. Most bulk selenides read about 0.7, as did Ge₂Sb₂Te₅, the best-measured film, while one laboratory's films and two Te-rich glasses mostly read high. It followed the changes among bulk Ge–Ga–Se glasses, but among like tellurides it did worse than assuming none. Other temperatures are unchecked, and many such glasses soften or crystallise below 600 K.", "at_300_k_w_per_m_k": 0.113, "along_x_y_and_z_at_300_k_w_per_m_k": [0.119, 0.115, 0.104], "by_temperature_w_per_m_k": {"100 K": 0.105, "150 K": 0.11, "200 K": 0.112, "250 K": 0.112, "300 K": 0.113, "400 K": 0.114, "500 K": 0.114, "600 K": 0.114}}, "dielectric_response": {"method": "Perturbation theory in r²SCAN+rVV10 by our DFT code, on one shifted k-point, with the ions' part from the harmonic modes at Γ. One soft mode can dominate that part in a cell.", "known_error": "These weren't checked against measurements, and defect levels in a quenched cell's gap can inflate them. In 99 chalcogenide cells the electronic constant was a median 6% above that of a method in VASP, and the static one 9%.", "electronic_dielectric_constant": 5.77, "static_dielectric_constant": 6.6, "mean_born_charges_e": {"As": 1.48, "S": -0.36, "Se": 0.0}}, "run_times": ["r²SCAN+rVV10 relaxation, perturbation theory with a field and Allen–Feldman sums in our DFT code (101 atoms): 1,210 s on 16 vCPUs (AMD EPYC)."]}